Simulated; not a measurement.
{"material": "AlN with Zn on 16.7% of the cation sites and Zr on 16.7% of the cation sites, as a (0001) film at +1% biaxial strain", "series": ["AlN with 8 X on cation sites and 8 Zr on cation sites, in a cell of 48 formula units, as a film at +1% strain: the element X changes", "AlN with 8 Zn on cation sites and 8 X on cation sites, in a cell of 48 formula units, as a film at +1% strain: the element X changes", "AlN with n Zn on cation sites and n Zr on cation sites, in a cell of 48 formula units, as a film at +1% strain: the number n changes", "AlN with 8 Zn on cation sites and 8 Zr on cation sites, in a cell of 48 formula units, as a film: the strain changes"], "method": "Plane-wave PAW DFT in our DFT code, with static nuclei, in a neutral periodic cell of 48 formula units, Al32Zn8Zr8N48. Structures were searched with the learned potential PET-MAD, which also proposed the steps, and relaxed on r²SCAN+rVV10's forces at the k-point (¼, ¼, ¼). Values in r²SCAN, PBEsol and LDA are each relaxed again in that functional, on its own lattice, and HSE06's are single points on the r²SCAN+rVV10 structures. Energies, gaps and charges are taken on four k-points that include Γ, after a search for lower electronic states, which also tries spin in the main method, and in the others if the gap is narrow. A gap is between the last filled and the first empty level there, a defect's included. The smooth cutoff is centred at 570 eV, or 510 eV in HSE06. The film is a bulk cell with no surfaces, whose plane is held at this strain from the same composition's stress-free wurtzite phase (positive is tensile). Its height is free. The cations are in one fixed quasi-random arrangement. Coordinations are Hoppe's effective ones, with their weighted bond lengths. The dopants' and vacancies' sites aren't searched again in the reversed state, so it can differ in energy. Uniform reversal is a climbing elastic band on which the columns of atoms along c are held in step. The atoms are otherwise free. A barrier is its top over the starting state. That top wasn't tested for a second unstable direction, so a lower way may lie beside it. The polarisation is half the charge that a reversal moves along c, by Berry phases. Those phases, and the images' and the reversed state's energies, are at (¼, ¼, ¼). The steepest slope is the field along c at which the band's own path would run downhill throughout. Nothing is relaxed in a field, so it only estimates the intrinsic coercive field. Real films switch by nuclei and moving walls, at lower fields. The free path holds no atoms, and its barrier depends on the cell's size. It was searched with PET-MAD, on which its way between the saddles rests. The other methods have only the saddle that is highest in the main one.", "known_errors": ["The checks against measurements give mean differences, for r²SCAN+rVV10 unless another method is named. Our marks were set beforehand. A value's is in brackets, and changes between compositions or stresses have to be within 50% of their size, with 80% going the right way.", "The polarisation, against the remanent one of AlScN, AlBN, AlYN, AlGdN, GaScN and ZnMgO films: 7% off on 15 values (mark 10%); the changes are 37% off; 6 of 6 go the right way. This met our marks.", "The steepest slope of a uniform reversal's energy against its polarisation, in stress-free cells, against alloy films' coercive fields: 4.0 times as large on 9 values (mark 50%). This missed our marks. In clamped AlScN it's 6 times. Films switch by nuclei and moving walls.", "That slope's relative changes, against those of coercive fields: the changes are 39% off; 12 of 14 go the right way. This met our marks.", "Barriers have no measured values. Other dopants weren't checked, nor the effects of vacancies.", "VASP's r²SCAN+rVV10 differs by 1% on 6 barriers (of 228 meV per formula unit on average).", "In undoped crystals, on 24 barriers (of 409 meV per formula unit on average), the differences from the RPA are 3% for r²SCAN+rVV10, 4% for r²SCAN, 8% for PBEsol, 4% for LDA and 2% for HSE06.", "The free path is searched twice, the second time harder, and the lower sound one is kept. ", "Our DFT code warns that the Berry phases' mesh is coarse, but 2×2×4 k-points changed 7 polarisations by 0.2% at most.", "Another quasi-random arrangement of the dopants changed 12 uniform barriers by 4% on average, and 19 meV per formula unit at most."], "starting_state": {"r²SCAN+rVV10": {"a_A": 3.253, "c_A": 5.012, "c_over_a": 1.541, "mean_u": 0.3919, "least_and_most_buckling_of_a_column_A": [0.31, 0.65], "volume_per_cation_site_A3": 22.96, "by_element": {"Al": {"coordination": 3.9, "bond_A": 1.907, "bader_charge_e": 2.49}, "Zn": {"coordination": 3.9, "bond_A": 2.047, "bader_charge_e": 1.09}, "Zr": {"coordination": 4.0, "bond_A": 2.072, "bader_charge_e": 2.3}, "N": {"coordination": 3.8, "bond_A": 1.946, "bader_charge_e": -2.23}}, "mean_stress_in_the_plane_GPa": 3.3}, "gap_eV": {"r²SCAN+rVV10": 2.14, "HSE06": 2.97}}, "uniform_reversal": {"by the layered hexagonal structure": {"motion": "Each buckled layer flattens, and buckles the other way.", "barrier_meV_per_formula_unit": {"r²SCAN+rVV10": 254.5, "r²SCAN": 260.5, "PBEsol": 220.1, "LDA": 224.1, "HSE06": 253.3}, "polarisation_uC_per_cm2": {"r²SCAN+rVV10": 113.3, "r²SCAN": 113.5, "PBEsol": 111.8, "LDA": 112.9}, "steepest_slope_as_a_field_there_and_back_MV_per_cm": {"r²SCAN+rVV10": [23.5, 23.1], "r²SCAN": [23.7, 23.4], "PBEsol": [20.6, 20.4], "LDA": [21.4, 21.1]}, "reversed_state's_energy_meV_per_formula_unit": {"r²SCAN+rVV10": -7.8, "r²SCAN": -7.6, "PBEsol": -7.6, "LDA": -8.0}, "r²SCAN+rVV10": {"anions'_mean_travel_against_the_cations_A": 1.084, "effective_charge_of_an_anion_over_that_travel_e": -3.0, "images": {"charge_switched_uC_per_cm2": [0.0, 7.6, 19.5, 36.6, 58.8, 84.6, 111.5, 140.0, 166.6, 189.7, 207.1, 218.8, 226.5], "energy_meV_per_formula_unit": [0.0, 12.2, 48.8, 106.2, 175.1, 232.9, 254.5, 230.0, 168.7, 97.0, 40.0, 4.5, -7.8], "largest_force_left_eV_per_A": 0.05}}, "top": {"r²SCAN+rVV10": {"a_A": 3.253, "c_A": 4.581, "c_over_a": 1.408, "mean_u": 0.4987, "least_and_most_buckling_of_a_column_A": [-0.01, 0.03], "volume_per_cation_site_A3": 20.99, "by_element": {"Al": {"coordination": 3.6, "bond_A": 1.863, "bader_charge_e": 2.52}, "Zn": {"coordination": 3.5, "bond_A": 1.968, "bader_charge_e": 1.11}, "Zr": {"coordination": 4.2, "bond_A": 2.055, "bader_charge_e": 2.29}, "N": {"coordination": 3.5, "bond_A": 1.903, "bader_charge_e": -2.24}}, "mean_stress_in_the_plane_GPa": -18.0}, "gap_eV": {"r²SCAN+rVV10": 0.96, "HSE06": 1.78}}}}, "lowest_free_path_found": {"search": "PET-MAD relaxed 10 paths, towards 1 reversed state. The one that was kept, by its r²SCAN+rVV10 top, began as the route by the layered hexagonal structure, taken by single columns. It has 15 high summits in PET-MAD, of which r²SCAN+rVV10 refined 1.", "barrier_meV_per_formula_unit": {"r²SCAN+rVV10": 67.1, "r²SCAN": 65.7, "PBEsol": 62.5, "LDA": 63.7, "HSE06": 65.7}, "r²SCAN+rVV10": {"barrier_eV_per_cell": 3.22, "barrier_over_the_lowest_uniform_one": 0.26, "columns_at_the_top": {"under a fifth of the way": 11, "on their way": 1, "over four fifths of the way": 12}}, "top": {"r²SCAN+rVV10": {"a_A": 3.253, "c_A": 5.01, "c_over_a": 1.54, "mean_u": 0.4969, "least_and_most_buckling_of_a_column_A": [-0.61, 0.61], "volume_per_cation_site_A3": 22.95, "by_element": {"Al": {"coordination": 3.9, "bond_A": 1.898, "bader_charge_e": 2.5}, "Zn": {"coordination": 3.9, "bond_A": 2.033, "bader_charge_e": 1.08}, "Zr": {"coordination": 4.0, "bond_A": 2.077, "bader_charge_e": 2.31}, "N": {"coordination": 3.8, "bond_A": 1.938, "bader_charge_e": -2.23}}, "mean_stress_in_the_plane_GPa": 1.0}, "gap_eV": {"r²SCAN+rVV10": 1.96, "HSE06": 2.74}}}, "changes": {"from": "AlN with Zn on 16.7% of the cation sites and Zr on 16.7% of the cation sites, as a (0001) film at 0% biaxial strain", "the barrier to uniform reversal by the layered hexagonal structure, in meV per formula unit": {"r²SCAN+rVV10": -58.7, "r²SCAN": -57.2, "PBEsol": -57.2, "LDA": -59.6, "HSE06": -57.8, "methods_agree_on_the_sign": "yes"}, "the barrier on the lowest free path found, in meV per formula unit": {"r²SCAN+rVV10": -6.2, "r²SCAN": -5.4, "PBEsol": -6.4, "LDA": -6.8, "HSE06": -5.4, "methods_agree_on_the_sign": "yes"}, "the polarisation that reverses by the layered hexagonal structure, in μC/cm²": {"r²SCAN+rVV10": -5.7, "r²SCAN": -5.5, "PBEsol": -6.0, "LDA": -6.3, "methods_agree_on_the_sign": "yes"}}, "r²SCAN+rVV10_structure_at_the_top_by_the_layered_hexagonal_structure": {"cell_A": [[9.758, 0.0, 0.0], [0.0, 11.268, 0.0], [0.0, 0.0, 9.163]], "fractional_positions": {"Al": "0.9928 0.0131 0.9735; 0.1625 0.2456 0.9748; 0.9972 0.1641 0.2289; 0.9875 0.0060 0.4740; 0.1600 0.2458 0.4736; 0.9986 0.1673 0.7184; 0.1629 0.4097 0.7205; 0.0011 0.6771 0.2296; 0.1663 0.9338 0.2266; 0.9955 0.4998 0.4788; 0.9930 0.6689 0.7176; 0.1624 0.9339 0.7201; 0.3298 0.1673 0.2326; 0.5016 0.4028 0.2230; 0.5043 0.2431 0.4809; 0.3394 0.4951 0.9629; 0.5054 0.7480 0.9409; 0.4973 0.9261 0.2281; 0.5119 0.7531 0.5015; 0.5008 0.9200 0.7195; 0.8303 0.2434 0.9546; 0.6639 0.1561 0.2325; 0.6692 0.9939 0.4758; 0.8290 0.2445 0.4921; 0.6681 0.1567 0.7140; 0.8350 0.4129 0.7175; 0.6637 0.4987 0.9460; 0.8338 0.9249 0.2094; 0.6699 0.5005 0.4995; 0.8313 0.7575 0.4828; 0.6759 0.6688 0.7254; 0.8322 0.9204 0.7392", "Zn": "0.1643 0.4100 0.2281; 0.3381 0.0016 0.9701; 0.3410 0.0103 0.4786; 0.3261 0.1612 0.7168; 0.5042 0.4106 0.7243; 0.3341 0.6665 0.7211; 0.6594 0.9920 0.9736; 0.8278 0.7580 0.9649", "Zr": "0.0033 0.4970 0.9721; 0.1712 0.7655 0.9609; 0.1681 0.7623 0.4822; 0.4978 0.2435 0.9585; 0.3412 0.6642 0.2174; 0.3384 0.4867 0.4864; 0.8294 0.4067 0.2334; 0.6748 0.6712 0.2155", "N": "0.9978 0.0045 0.2217; 0.1566 0.2427 0.2268; 0.9928 0.1682 0.4780; 0.1482 0.4111 0.4906; 0.9944 0.0052 0.7242; 0.1562 0.2498 0.7202; 0.9952 0.1750 0.9680; 0.1808 0.4097 0.9553; 0.0002 0.5146 0.2230; 0.1610 0.7636 0.2225; 0.9917 0.6622 0.4778; 0.1535 0.9341 0.4718; 0.9962 0.5020 0.7265; 0.1557 0.7605 0.7202; 0.9980 0.6723 0.9687; 0.1537 0.9360 0.9731; 0.3335 0.0020 0.2301; 0.5056 0.2417 0.2220; 0.3324 0.1872 0.4522; 0.5219 0.4065 0.4608; 0.3329 0.9904 0.7172; 0.5069 0.2403 0.7193; 0.3193 0.1686 0.9969; 0.5037 0.4248 0.9838; 0.3406 0.4859 0.2242; 0.5063 0.7646 0.2214; 0.3506 0.6694 0.4614; 0.5077 0.9103 0.4791; 0.3276 0.4941 0.7187; 0.5116 0.7491 0.7199; 0.3468 0.6589 0.9795; 0.4960 0.9033 0.9666; 0.6663 0.9960 0.2417; 0.8287 0.2322 0.2265; 0.6683 0.1621 0.4772; 0.8333 0.4139 0.4780; 0.6689 0.9959 0.7062; 0.8304 0.2497 0.7179; 0.6777 0.1601 0.9679; 0.8201 0.4074 0.9701; 0.6556 0.4932 0.2229; 0.8482 0.7631 0.2406; 0.6708 0.6635 0.4744; 0.8355 0.9177 0.4734; 0.6784 0.5039 0.7209; 0.8346 0.7542 0.7075; 0.6641 0.6601 0.9669; 0.8401 0.9239 0.9733"}}, "run_times": ["one route's r²SCAN+rVV10 relaxations and elastic bands in our DFT code, with starts and steps from PET-MAD (96 atoms): 630 s on 8 vCPUs (AMD EPYC 9755).", "a search for paths with PET-MAD, and its r²SCAN+rVV10 saddles in our DFT code, 2 runs (96 atoms): 3,173 to 5,251 s each on 16 vCPUs (AMD EPYC 9755, Intel Xeon 6975P-C).", "r²SCAN+rVV10 single points in our DFT code, with a search for lower electronic states and Bader charges (96 atoms): 650 s on 8 vCPUs (AMD EPYC 9755).", "the phases, bands and saddle relaxed again in r²SCAN, in our DFT code, with steps from PET-MAD (96 atoms): 396 s on 8 vCPUs (AMD EPYC 9755).", "r²SCAN single points in our DFT code, with a search for lower electronic states (96 atoms): 222 s on 8 vCPUs (AMD EPYC 9755).", "the phases, bands and saddle relaxed again in PBEsol, in our DFT code, with steps from PET-MAD (96 atoms): 460 s on 8 vCPUs (AMD EPYC 9755).", "PBEsol single points in our DFT code, with a search for lower electronic states (96 atoms): 310 s on 8 vCPUs (AMD EPYC 9755).", "the phases, bands and saddle relaxed again in LDA, in our DFT code, with steps from PET-MAD (96 atoms): 450 s on 8 vCPUs (AMD EPYC 9755).", "LDA single points in our DFT code, with a search for lower electronic states (96 atoms): 229 s on 8 vCPUs (AMD EPYC 9755).", "HSE06 single points in our DFT code, with a search for lower electronic states (96 atoms): 54 s on one H100.", "r²SCAN+rVV10 single points in our DFT code, with a search for lower electronic states and Berry phases (96 atoms): 547 s on 8 vCPUs (AMD EPYC 9755).", "r²SCAN single points in our DFT code, with a search for lower electronic states and Berry phases (96 atoms): 450 s on 8 vCPUs (AMD EPYC 9755).", "PBEsol single points in our DFT code, with a search for lower electronic states and Berry phases (96 atoms): 124 s on 8 vCPUs (AMD EPYC 9755).", "LDA single points in our DFT code, with a search for lower electronic states and Berry phases (96 atoms): 90 s on 8 vCPUs (AMD EPYC 9755)."]}